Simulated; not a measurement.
{"formula": "CsNbS4", "space_group": "C2/c", "property": "relaxed structure and formation energy", "method": {"name": "r²SCAN+rVV10", "program": "dft"}, "notes": ["A learned potential took the relaxation's first steps, and DFT finished it. No distortion of lower symmetry was looked for, except any that an order of spins or orbitals brings, so the crystal may be unstable against one.", "The hull is built from a list of measured and predicted phases of these elements, in the same method. Most of those were relaxed by a learned potential and then loosely by DFT, which in a few left the potential's cell as it was.", "In our tests the cohesive energies of 22 transition metals missed by 0.4 eV per atom on average, and a compound carries its elements' errors in proportion.", "A label such as S1 counts that element's sites, in the structure's order.", "The formation energy is relative to bcc Cs, bcc Nb and orthorhombic S₈.", "Our list of phases has no other structure of this formula, so none was compared.", "The gap in r²SCAN+rVV10 is typically 20 to 30% too narrow, by our tests."], "values": {"formation_energy_eV_per_atom": -1.059, "energy_above_hull_meV_per_atom": 71, "cohesive_energy_eV_per_atom": 4.37, "band_gap_eV": 1.16, "gap_is_direct": false, "least_direct_gap_eV": 1.18, "density_g_per_cm3": 3.03, "volume_Å3_per_atom": 32.37, "magnetic_order": "none", "dimensions_of_bonding": 3, "is_polar": false, "nearest_neighbours_Å": {"S–S": 2.06, "Nb–S": 2.35, "Cs–S": 3.5}, "neighbours": {"Cs": "8 S at 3.50 to 3.66 Å", "Nb": "6 S (2 at 2.35, 2 at 2.39 and 2 at 2.55 Å)", "S1": "1 S at 2.06 Å, 1 Nb at 2.39 Å (S–S–Nb 64°) and 2 Cs at 3.50 and 3.66 Å", "S2": "2 Nb at 2.35 and 2.55 Å (96° apart) and 2 Cs at 3.53 and 3.57 Å"}, "shortest_distances_of_other_pairs_Å": {"Nb–Nb": 3.63}, "lowest_mixture_of_other_formulas": [{"formula": "Cs3Nb2S11", "space_group": "P2_1/c", "share_of_atoms": 0.762, "formation_energy_eV_per_atom": -1.042, "structure_is_from": "the Materials Project"}, {"formula": "CsNb3S6", "space_group": "P6_322", "share_of_atoms": 0.238, "formation_energy_eV_per_atom": -1.413, "structure_is_by_analogy": true}], "energy_above_that_mixture_meV_per_atom": 71}, "structure": {"cell": {"a": 8.286, "b": 14.267, "c": 6.572, "beta": 89.56}, "sites": [["Cs", "4e", 0, 0.1325, 0.25], ["Nb", "4e", 0, 0.5542, 0.25], ["S", "8f", 0.0853, 0.2943, 0.8634], ["S", "8f", 0.1971, 0.4928, 0.0276]], "relaxed_in": "r²SCAN+rVV10", "before_relaxation": {"source": "a calculated one from the Alexandria database", "space_group": "C2/c", "cell": {"a": 8.338, "b": 15.442, "c": 6.546, "beta": 90.01}, "sites": [["Cs", "4e", 0, 0.1367, 0.25], ["Nb", "4e", 0, 0.5518, 0.25], ["S", "8f", 0.0796, 0.3071, 0.8716], ["S", "8f", 0.1974, 0.4897, 0.037]]}}, "notes_on_the_results": {"notes": ["Through its 6 S, Nb shares edges with 2 Nb. That count leaves out Cs.", "No moments survive from a start with parallel spins.", "The band gap is indirect, from a point near k = (0.6, 0.02, −0.05) to the zone-boundary point k = (0, 1, 0). The least direct gap lies at the zone-boundary point k = (0, 1, 0). Here k is in the reciprocal axes of the conventional cell."], "on_the_method": {"known_error": "On compounds with a large volume per atom in our tests, it missed measured formation enthalpies by 0.06 eV per atom and volumes by 1.7% on average. Its competing phases and elements may have used any of our builds. Put on one zero, their energies agreed within 0.13 meV per atom in nine of ten, but about one magnetic run in fifty ended in another state."}}, "run_times": {"relaxation_and_ground_state": ["The learned potential PET-MAD, first guess at the structure, which DFT may not use (12 atoms): 16 s on 4 vCPUs (Intel Xeon).", "r²SCAN+rVV10 single point (12 atoms, 24 k-points, spin-polarised): 12 s on 4 vCPUs (Intel Xeon).", "r²SCAN+rVV10 single point (12 atoms, 96 k-points): 3 s on 16 vCPUs (AMD EPYC).", "r²SCAN+rVV10 relaxation (12 atoms, 24 k-points, 8 steps): 6 s on 16 vCPUs (AMD EPYC).", "r²SCAN+rVV10 single point with band energies, 2 runs (12 atoms, 36 k-points): 4 s (bands at 79 k-points) and 5 s (bands at 42 k-points) on 16 vCPUs.", "r²SCAN+rVV10 single point with band energies (12 atoms, 36 k-points, bands at 17 k-points): 13 s on 4 vCPUs (Intel Xeon).", "Together these used 7.5 vCPU-minutes."]}}